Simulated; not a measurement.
{"formula": "Y2Ni3Al5", "space_group": "Cmc2_1", "property": "relaxed structure and formation energy", "method": {"name": "r²SCAN", "program": "dft", "known_error": "On alloys and other crystals with few anions or none in our tests, it missed measured formation enthalpies by 0.05 eV per atom and volumes by 1.5% on average. Its competing phases and elements may have used any of our builds. Put on one zero, their energies agreed within 0.13 meV per atom in nine of ten, but about one magnetic run in fifty ended in another state."}, "notes": ["A learned potential took the relaxation's first steps, and DFT finished it. No distortion of lower symmetry was looked for, except any that an order of spins or orbitals brings, so the crystal may be unstable against one.", "The hull is built from a list of measured and predicted phases of these elements, in the same method. Most of those were relaxed by a learned potential and then loosely by DFT, which in a few left the potential's cell as it was.", "In our tests the cohesive energies of 22 transition metals missed by 0.4 eV per atom on average, and a compound carries its elements' errors in proportion.", "The states at the Fermi level are averaged over about 0.1 eV.", "A label such as Y1 counts that element's sites, in the structure's order.", "The formation energy is relative to hcp Y (ferromagnetic in r²SCAN, unlike the real metal; the moments lower that metal by about 40 meV per Y atom), ferromagnetic fcc Ni and fcc Al.", "Our list of phases has no other structure of this formula, so none was compared."], "values": {"formation_energy_eV_per_atom": -0.583, "energy_above_hull_meV_per_atom": 101, "cohesive_energy_eV_per_atom": 4.6, "band_gap_eV": 0.0, "states_at_fermi_level_per_eV_per_atom": 0.45, "unenhanced_sommerfeld_coefficient_mJ_per_K2_per_mol_of_atoms": 1.06, "density_g_per_cm3": 4.93, "volume_Å3_per_atom": 16.45, "magnetic_order": "none", "dimensions_of_bonding": 3, "is_polar": true, "nearest_neighbours_Å": {"Ni–Al": 2.43, "Y–Ni": 2.7}, "neighbours": {"Y1": "5 Ni (1 at 2.70, 2 at 2.86 and 2 at 3.04 Å), 8 Al at 3.02 to 3.34 Å and 2 Y at 3.43 Å", "Y2": "7 Ni at 2.91 to 3.59 Å and 11 Al at 2.96 to 3.59 Å", "Ni1": "6 Al (3 at 2.50, 1 at 2.51 and 2 at 2.79 Å) and 3 Y (1 at 2.70 and 2 at 2.91 Å)", "Ni2": "7 Al at 2.43 to 2.51 Å and 2 Y at 3.15 Å", "Ni3": "5 Al at 2.44 to 2.69 Å and 4 Y (2 at 2.86 and 2 at 3.04 Å)", "Al1": "3 Ni (2 at 2.44 and 1 at 2.50 Å), 5 Al (1 at 2.90, 2 at 3.03 and 2 at 3.12 Å) and 4 Y (3 at 3.04 and 1 at 3.06 Å)", "Al2": "4 Ni (2 at 2.49 and 2 at 2.51 Å), 5 Al (1 at 2.59, 2 at 2.91 and 2 at 3.01 Å) and 3 Y (2 at 3.01 and 1 at 3.13 Å)", "Al3": "3 Ni at 2.45 Å, 4 Al (1 at 2.59, 1 at 2.90 and 2 at 2.91 Å) and 3 Y (2 at 2.96 and 1 at 3.06 Å)", "Al4": "4 Ni (1 at 2.43, 1 at 2.57 and 2 at 2.79 Å), 7 Al at 2.94 to 3.28 Å and 4 Y (1 at 3.30, 2 at 3.34 and 1 at 3.59 Å)", "Al5": "4 Ni (3 at 2.50 and 1 at 2.69 Å), 3 Al (1 at 2.94 and 2 at 3.03 Å) and 5 Y (1 at 3.00, 2 at 3.02 and 2 at 3.09 Å)"}, "shortest_distances_of_other_pairs_Å": {"Ni–Ni": 3.94}, "lowest_mixture_of_other_formulas": [{"formula": "YNi2Al3", "space_group": "P6/mmm", "share_of_atoms": 0.6, "formation_energy_eV_per_atom": -0.686, "structure_is_from": "the Materials Project"}, {"formula": "YNiAl2", "space_group": "Cmcm", "share_of_atoms": 0.4, "formation_energy_eV_per_atom": -0.681, "structure_is_from": "the Materials Project"}], "energy_above_that_mixture_meV_per_atom": 101}, "structure": {"cell": {"a": 4.126, "b": 24.466, "c": 6.518}, "sites": [["Y", "4a", 0, 0.022, 0], ["Y", "4a", 0, 0.3252, 0.0523], ["Ni", "4a", 0, 0.1096, 0.7492], ["Ni", "4a", 0, 0.2719, 0.5653], ["Ni", "4a", 0, 0.4504, 0.7867], ["Al", "4a", 0, 0.098, 0.3681], ["Al", "4a", 0, 0.2076, 0.8643], ["Al", "4a", 0, 0.2131, 0.2608], ["Al", "4a", 0, 0.3709, 0.5284], ["Al", "4a", 0, 0.4439, 0.17]], "relaxed_in": "r²SCAN", "before_relaxation": {"source": "a calculated one from the Alexandria database", "space_group": "Cmc2_1", "cell": {"a": 4.149, "b": 24.651, "c": 6.546}, "sites": [["Y", "4a", 0, 0.021, 0], ["Y", "4a", 0, 0.3252, 0.0466], ["Ni", "4a", 0, 0.1095, 0.7474], ["Ni", "4a", 0, 0.2722, 0.5579], ["Ni", "4a", 0, 0.4507, 0.7857], ["Al", "4a", 0, 0.0987, 0.3626], ["Al", "4a", 0, 0.2079, 0.8563], ["Al", "4a", 0, 0.2127, 0.2548], ["Al", "4a", 0, 0.3713, 0.525], ["Al", "4a", 0, 0.4438, 0.172]]}}, "notes_on_the_results": {"notes": ["No lower state came from starting with parallel or opposed spins."]}, "run_times": {"relaxation_and_ground_state": ["The learned potential PET-OMat, first guess at the structure, which DFT may not use (20 atoms): 7 s on 4 vCPUs (AMD EPYC).", "r²SCAN single point, 2 runs (20 atoms): 29 s (120 k-points, light settings) and 36 s (36 k-points, spin-polarised) on 4 vCPUs (Intel Xeon).", "r²SCAN single point, 9 runs: from 11 s (20 atoms, 120 k-points, spin-polarised, light settings) to 95 s (40 atoms, 60 k-points, spin-polarised, light settings) on 16 vCPUs, summing to 6.3 min.", "r²SCAN relaxation, 2 runs (20 atoms): 16 s (120 k-points, 5 steps) and 29 s (336 k-points, 4 steps) on 16 vCPUs (AMD EPYC).", "r²SCAN single point with band energies (20 atoms, 144 k-points, bands at 125 k-points): 23 s on 16 vCPUs (AMD EPYC).", "Together these used 2.1 vCPU-hours."]}}